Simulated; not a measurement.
{"formula": "CaSnTeO6", "space_group": "P312", "property": "infrared spectrum", "method": {"name": "r²SCAN, from the harmonic vibrations at Γ and the Born charges", "program": "dft", "known_error": "In our tests of r²SCAN on 200 measured infrared and Raman lines of 41 crystals, half of the frequencies were within 1.6% and nine in ten within 7%, soft ones worst, but no intensity was compared with a measurement."}, "notes": ["By symmetry, the optical modes are 3A1, seen in Raman spectra alone; 5A2, seen in infrared spectra alone; and 8E, seen in both Raman and infrared spectra.", "Only a few kinds of bond are examined in naming a mode's motion, so it may also stretch others.", "The lines are at their harmonic, transverse frequencies. Stability away from Γ wasn't calculated. Intensities are areas, averaged over directions and for a mole of the formula as it's written. A relative one has the largest as 100, and is null where symmetry forbids the line. Brackets give the direction of the field that is absorbed. Only the main shares of the kinetic energy are given.", "The values leave out spin–orbit coupling.", "The remaining notes are on the crystal's structure and ground state.", "The gap in r²SCAN is typically 20 to 30% too narrow, by our tests."], "values": {"infrared_active_lines": 13, "strongest_line_cm-1": 531, "its_intensity_km_per_mol": 2411, "total_intensity_km_per_mol": 5525, "highest_polar_longitudinal_frequency_cm-1": 719, "lines": [{"frequency_cm-1": 129, "symmetry": "A2 (∥ c)", "relative_intensity": 0, "raman_active": false, "kinetic_energy": "Sn 52%, Te 36%"}, {"frequency_cm-1": 191, "symmetry": "A2 (∥ c)", "relative_intensity": 10, "raman_active": false, "kinetic_energy": "Ca 62%, O 32%"}, {"frequency_cm-1": 193, "symmetry": "E (⊥ c)", "relative_intensity": 12, "raman_active": true, "kinetic_energy": "Ca 89%"}, {"frequency_cm-1": 227, "symmetry": "E (⊥ c)", "relative_intensity": 2, "raman_active": true, "kinetic_energy": "O 87%"}, {"frequency_cm-1": 287, "symmetry": "A2 (∥ c)", "relative_intensity": 2, "raman_active": false, "kinetic_energy": "O 62%, Ca 27%"}, {"frequency_cm-1": 296, "symmetry": "E (⊥ c)", "relative_intensity": 26, "raman_active": true, "kinetic_energy": "O 53%, Sn 40%"}, {"frequency_cm-1": 331, "symmetry": "E (⊥ c)", "relative_intensity": 13, "raman_active": true, "kinetic_energy": "O 52%, Te 38%"}, {"frequency_cm-1": 339, "symmetry": "A1", "relative_intensity": null, "raman_active": true, "kinetic_energy": "O 100%"}, {"frequency_cm-1": 479, "symmetry": "E (⊥ c)", "relative_intensity": 15, "raman_active": true, "kinetic_energy": "O 96%", "motion": "stretches Sn–O"}, {"frequency_cm-1": 531, "symmetry": "E (⊥ c)", "relative_intensity": 100, "raman_active": true, "kinetic_energy": "O 88%", "motion": "stretches Sn–O and Te–O"}, {"frequency_cm-1": 539, "symmetry": "A2 (∥ c)", "relative_intensity": 21, "raman_active": false, "kinetic_energy": "O 83%", "motion": "stretches Sn–O"}, {"frequency_cm-1": 574, "symmetry": "E (⊥ c)", "relative_intensity": 0, "raman_active": true, "kinetic_energy": "O 100%", "motion": "stretches Te–O"}, {"frequency_cm-1": 614, "symmetry": "A2 (∥ c)", "relative_intensity": 19, "raman_active": false, "kinetic_energy": "O 87%", "motion": "stretches Te–O"}, {"frequency_cm-1": 625, "symmetry": "A1", "relative_intensity": null, "raman_active": true, "kinetic_energy": "O 100%", "motion": "stretches Sn–O"}, {"frequency_cm-1": 662, "symmetry": "E (⊥ c)", "relative_intensity": 8, "raman_active": true, "kinetic_energy": "O 95%", "motion": "stretches Te–O"}, {"frequency_cm-1": 686, "symmetry": "A1", "relative_intensity": null, "raman_active": true, "kinetic_energy": "O 100%", "motion": "stretches Te–O"}]}, "structure": {"cell": {"a": 5.282, "c": 5.007}, "sites": [["Ca", "1a", 0, 0, 0], ["Sn", "1d", "1/3", "2/3", 0.5], ["Te", "1f", "2/3", "1/3", 0.5], ["O", "6l", 0.3762, 0.0187, 0.7169]], "relaxed_in": "r²SCAN", "starting_structure": "a calculated one, made by putting other elements into a structure from the Materials Project or the Crystallography Open Database and relaxing it with the learned potential PET-OMat"}, "ground_state": {"method": "r²SCAN", "program": "dft", "energy_above_hull_meV_per_atom": 0, "magnetic_order": "none"}, "notes_on_the_results": {"notes": ["The Born charges, as means over directions and each element's atoms, are 2.64 for Ca, 3.79 for Sn, 4.72 for Te and −1.86 for O. A line's dipole needn't follow from the mean Born charges, since their principal values run from 2.45 to 4.46 for Sn, from 3.50 to 5.32 for Te and from −2.49 to −1.15 for O."]}, "run_times": {"this_property": ["r²SCAN DFPT Γ-point phonons, permittivity and Born charges with their ground state (9 atoms, 96 k-points, further k-points of its own for the field's response): 27 s on 4 vCPUs (AMD EPYC 9R45)."]}}